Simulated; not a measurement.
{"formula": "Au5Zn", "space_group": "C2/m", "property": "Mössbauer parameters", "of": {"nucleus": "197Au"}, "method": {"name": "r²SCAN", "program": "dft", "known_error": "Those of linear gold(I) were 11 to 38% too small, and those of square-planar gold(III) up to 1.9 mm/s off, most of all where the measured one is near zero."}, "notes": ["Spin–orbit coupling is left out, which can move the gradients at and beside Au. In our tests it moved some heavy elements' by next to nothing, and Bi's in Bi₂Se₃ by over half."], "caution": "Some of these results are doubtful; see the notes after them.", "structure": {"cell": {"a": 4.974, "b": 8.83, "c": 4.935, "beta": 109.66}, "sites": [["Au", "2a", 0, 0, 0], ["Au", "4g", 0, 0.3387, 0], ["Au", "4h", 0, 0.1661, 0.5], ["Zn", "2d", 0, 0.5, 0.5]], "relaxed_in": "r²SCAN", "starting_structure": "a calculated one from the Alexandria database"}, "values": {"sites": {"Au1": {"isomer_shift_mm_per_s": null, "quadrupole_splitting_mm_per_s": 1.0, "Vzz_1e21_V_per_m2": 8.69, "asymmetry": 0.75, "Vzz_axis": "towards a neighbouring Zn"}, "Au2": {"isomer_shift_mm_per_s": null, "quadrupole_splitting_mm_per_s": 0.68, "Vzz_1e21_V_per_m2": 6.13, "asymmetry": 0.52, "Vzz_axis": "at 31° to its shortest bond (to Zn)"}, "Au3": {"isomer_shift_mm_per_s": null, "quadrupole_splitting_mm_per_s": -0.77, "Vzz_1e21_V_per_m2": -7.26, "asymmetry": 0.13, "Vzz_axis": "at 27° to its shortest bond (to Au)"}}}, "ground_state": {"method": "r²SCAN", "program": "dft", "energy_above_hull_meV_per_atom": 24, "magnetic_order": "none"}, "notes_on_the_results": {"notes": ["The parameters are for atoms at rest. Velocities are for the γ ray of 77.3 keV. The splitting has the sign of eQVzz, for the ground level's tabulated quadrupole moment Q of +547 mb (Stone, IAEA, INDC(NDS)-0833, 2021). A site's number counts its element's sites in the structure's order.", "At Au1 the isomer shift comes out as −0.37 mm/s.", "At Au2 the isomer shift comes out as −0.48 mm/s.", "At Au2, a coarser mesh of k-points changes the quadrupole splitting by 0.03 mm/s.", "At Au3 the isomer shift comes out as +0.17 mm/s.", "By Löwdin's projections in the DFT code, Au1's d orbitals hold 9.78 electrons, and dxy + dx²−y² − (dxz + dyz)/2 − dz² is 0.00, with z along the axis of Vzz; Au2's d orbitals hold 9.78 electrons, and dxy + dx²−y² − (dxz + dyz)/2 − dz² is 0.00, with z along the axis of Vzz; Au3's d orbitals hold 9.78 electrons, and dxy + dx²−y² − (dxz + dyz)/2 − dz² is +0.01, with z along the axis of Vzz. These counts move charge from anions to cations, so they compare only between sites with like neighbours, and to about 0.03 electron. A positive imbalance makes Vzz more positive, but uneven p orbitals, which aren't counted, often outweigh it.", "The isomer shift is against a source in Pt, from the density at the nucleus by a straight line that is fitted to the measured shifts of 12 sites. It misses those by nearly a fifth of their range, so the shift isn't given as a value.", "The remaining notes are on the crystal's structure and ground state.", "Another structure of this formula, one from Alexandria in space group Cmmm, lies 14 meV per atom below the crystal."]}, "run_times": {"this_property": ["r²SCAN single point with electric field gradients (6 atoms, 4,624 k-points): 74 s on 16 vCPUs (Intel Xeon).", "r²SCAN single point with electric field gradients on a coarser k-mesh as a check (6 atoms, 13×13×13 k-mesh): 1.9 min on 4 vCPUs (Intel Xeon).", "r²SCAN single point (6 atoms, 10×10×10 k-mesh): 1.9 min on 4 vCPUs (Intel Xeon).", "Together these used 35 vCPU-minutes."]}}